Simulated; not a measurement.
{"formula": "AcRu2B2", "space_group": "Fddd", "property": "orbital make-up of the electronic states", "method": {"name": "r²SCAN, with Löwdin's projections of the states", "program": "our DFT code", "known_error": "In our tests on 61 crystals, our DFT code and VASP agreed within 0.05 eV on a centre and 1 point on a share nine times in ten, but another choice of orbitals often changes a share by 10 to 60% of itself, and typically moves a centre by 0.1 eV, or by 0.3 for an early metal's d and 0.7 for a metal's p."}, "notes": ["Our DFT code projects the states on free atoms' orbitals, made orthogonal by Löwdin's method, and our own script averages over energy, so counts and shares are approximate.", "A shell's centre is the mean energy of the middle 80% of its filled states, over all its element's atoms, and its marks are the means around their 10% and 90% points. Its count includes its share of the bonds, so a formally empty shell has one too.", "Energies are from the Fermi level, and states are counted down to −12 eV, or −17 for Ac 6d and B 2p. A shell may have gaps between its marks, so its centre is a mean and needn't be a level. Weight in a distant band can pull a mark far out, and the centre too.", "Densities of states are of both spins, and are converged to about 5%, except beside narrow peaks and in dips. Those at the Fermi level are averaged over about 0.1 eV, so beside a steep edge they take in its tail.", "The rest of the states lies in shells that aren't named, such as most elements' outer s, or in no orbital, as between the atoms. Most metals' empty p shells aren't projected on, so their neighbours' counts and shares take in part of that weight.", "The d shell of Ac is wide enough to take in part of the neighbours' states, so its weight in the filled states and at the Fermi level can be too high.", "The f shell of Ac is empty in the free atom, so its count is mixed in from other states, and its weight in the filled states and at the Fermi level depends much on the projection.", "The values leave out spin–orbit coupling."], "values": {"filled_shells": {"Ac 6d": {"electrons_per_atom": 1.9, "centre_eV": -3.11, "lower_mark_eV": -8.0, "upper_mark_eV": -0.5}, "Ac 5f": {"electrons_per_atom": 0.5, "centre_eV": -2.86, "lower_mark_eV": -7.3, "upper_mark_eV": -0.4}, "Ru 4d": {"electrons_per_atom": 7.2, "centre_eV": -2.43, "lower_mark_eV": -5.3, "upper_mark_eV": -0.6}, "B 2p": {"electrons_per_atom": 2.3, "centre_eV": -3.11, "lower_mark_eV": -5.4, "upper_mark_eV": -1.1}}, "states_at_the_fermi_level_per_eV_per_atom": 0.42, "mean_states_per_eV_per_atom_in_ranges_from_the_fermi_level": {"−1.5 to 0 eV": 0.92, "−0.3 to 0 eV": 0.58, "0 to 0.3 eV": 0.27, "0 to 1.5 eV": 0.32}, "shares_at_the_fermi_level_percent": {"Ru 4d": 52, "B 2p": 20, "Ac 6d": 13, "Ac 5f": 5, "the rest": 11}, "states_at_the_fermi_level_per_eV_per_atom_of_its_element": {"Ac 6d": 0.28, "Ac 5f": 0.098, "Ru 4d": 0.55, "B 2p": 0.21}}, "structure": {"origin_choice": 2, "cell": {"a": 6.452, "b": 9.392, "c": 10.38}, "sites": [["Ac", "8a", 0.125, 0.125, 0.125], ["Ru", "16g", 0.125, 0.125, 0.4897], ["B", "16f", 0.125, 0.4521, 0.125]], "relaxed_in": "r²SCAN", "starting_structure": "a calculated one, made by putting other elements into a structure from the Materials Project or the Crystallography Open Database and relaxing it with the learned potential PET-OMat"}, "ground_state": {"method": "r²SCAN", "program": "our DFT code", "energy_above_hull_meV_per_atom": 0, "magnetic_order": "none"}, "notes_on_the_results": {"notes": ["Within 1.5 eV of the Fermi level the density of states, per eV and atom and averaged over about 0.1 eV, is highest (1.36) at −1.30 eV. It stays above half of that from −1.83 to −0.48 eV, which reaches beyond those 1.5 eV. Within 1.5 eV of the Fermi level it is lowest (0.24) at +0.85 eV."]}, "run_times": {"this_property": ["Our DFT code, r²SCAN single point with density of states (10 atoms, 8×8×8 k-mesh, 14×14×14 k-mesh for the density of states): 55 s on 16 vCPUs (Intel Xeon)."]}}